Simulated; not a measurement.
{"material": "amorphous SiO₂/largely crystalline HfO₂ with an oxide layer of 50% Sm and 50% Ti", "family": "dipole layers between amorphous silica and largely crystalline hafnia", "design": {"dopant": "Ti", "codopant": "Sm", "share": 50}, "added_cations_1e14_per_cm2": {"Sm": 3.63, "Ti": 3.63}, "method": "Learned potentials made this structure. NEP89 quenched the two films, and PET-MAD relaxed them, and then, with every mass set to 25 u, melted the middle of the stack at 5000 K, held it at 3200 K for 4.5 ps, cooled it to 1400 K in 9 ps and then to 100 K, and relaxed it. r²SCAN in our DFT code at 500 eV (PAW, Γ point, dipole correction) then relaxed it for up to 12 steps, towards 0.12 eV/Å. Atoms tagged 0 stayed where the potentials put them, and those tagged 2 moved as one body. The undoped stacks' and crystalline oxides' values were calculated beforehand in our DFT code, with the same PAW files. A threshold shift is the vacuum step of a blank, which is the same stack with a layer of HfO₂, less this stack's. The learned potential is poor for open 4f shells, so it melted Y in place of Sm, and only the DFT relaxation tells the two apart. There Sm is trivalent, with its 4f electrons held in the core, so their levels are left out of the gap.", "check_against_measurements": "This method missed its check: for six elements, differences between mean shifts were 0.32 V off, where 0.25 was allowed and predicting no change gives 0.44. That supports a large change's direction, and not its size. The other quantities are unchecked. No measured shift was compared for Sm. Measured with Ti alone, in other stacks: about +0.25 V for 1 nm of its oxide (Maeng et al., Applied Physics Letters 96, 082905, 2010).", "limits": "There is no silicon channel, gate metal or fixed charge, and the layer was put at the interface by hand. The potentials have no explicit long-range electrostatics. PET-MAD's energies favour large dipoles more than r²SCAN's do, so it probably exaggerates differences between layers. The slab's free faces can set its gap. The melt's height is fixed by an assumed volume for each oxide, which the added thickness mostly repeats.", "note": "This is one small glass. Its step scatters from glass to glass by 0.6 to 1.2 V, depending on the layer, so only the mean of many is a prediction. A state's shares are as our DFT code divides it among the atoms, and another division would give other shares.", "caution": "Some of these results are doubtful; see the notes after them.", "zero_of_the_shifts": "The blank only adds HfO₂ to HfO₂, which should shift nothing, yet its vacuum step lies 0.26 ± 0.05 V from that of the stack with no layer, for an unknown cause. So the zero of these shifts is unsure by about that much, and those from the blank were mostly more negative than the measured ones. This layer's mean shift is negative from the blank and positive from the stack with no layer, so the calculation doesn't show which way it moves a threshold.", "threshold_shift_of_all_cells_V": {"mean": -0.202, "standard_error": 0.065, "cells": 126, "mean_from_the_stack_with_no_layer": 0.062}, "r2SCAN": {"vacuum_step_hafnia_less_silica_eV": -1.636, "slab_gap_eV": 2.658, "highest_filled_state_shares": {"O": 0.95, "Si": 0.05, "Hf": 0.0, "Sm": 0.0, "Ti": 0.0}, "lowest_empty_state_shares": {"O": 0.25, "Si": 0.0, "Hf": 0.02, "Sm": 0.04, "Ti": 0.69}, "threshold_shift_V": 0.491, "largest_force_left_eV_per_angstrom": 0.046, "dopants": {"Sm": {"effective_coordination_number": 5.25, "oxygen_bond_angstrom": 2.313, "share_of_its_oxygens_on_Si": 0.44, "share_of_its_oxygens_on_Hf": 0.56}, "Ti": {"effective_coordination_number": 4.5, "oxygen_bond_angstrom": 1.897, "share_of_its_oxygens_on_Si": 0.0, "share_of_its_oxygens_on_Hf": 0.75}}, "Si_O_Si_bridges": 45, "oxygens_on_one_Si": 7, "O_O_bonds": 0}, "structure_from_the_learned_potentials": {"cell_angstrom": [10.5, 10.5, 29.0], "elements": "O O O O O O O O O Si O O Si Si O Si Si Si O O O O O O O Si O O O O O Si O O O O O O O O O O Si Si Si O Si O O O Si O O O Si Si O O Si Si Si O Si O Si Si O O Si O Si Si O Hf O O Hf Hf Hf O O Hf Hf O O O O Hf O O O O Hf Hf Hf Hf Hf O O O O Hf Hf O O O Hf O Hf O O O Hf Hf O O Hf O O Hf O Hf O O O Hf Hf O O O O O O Hf O O O O O O O O O O O O Sm Sm O O Ti Ti O O O O Sm O Ti O O O O Sm Ti O", "tags": "0110111011010100010100100010011100100001110011011111110100010000010011112111221212211112112211111122211222221222112122222212122111112212221211111111111111111111111111", "positions_angstrom": [[2.528, 2.356, 7.79], [2.56, 8.189, 11.073], [1.085, 9.665, 9.58], [9.384, 2.866, 5.517], [1.244, 2.113, 10.121], [4.13, 2.847, 10.359], [9.237, 9.773, 13.223], [5.701, 1.542, 8.175], [5.298, 0.73, 10.494], [2.347, 8.651, 9.483], [9.777, 0.232, 5.787], [0.239, 6.728, 12.246], [1.121, 2.605, 8.564], [8.417, 0.204, 12.18], [4.651, 5.591, 5.248], [5.046, 5.304, 8.402], [5.757, 1.38, 6.563], [9.957, 9.531, 9.743], [10.267, 6.33, 7.603], [7.998, 1.69, 12.709], [6.161, 8.542, 7.905], [0.676, 4.146, 8.408], [6.903, 9.957, 12.309], [8.3, 8.687, 6.236], [2.06, 7.514, 8.388], [2.782, 2.344, 6.172], [1.831, 0.136, 11.932], [6.246, 7.569, 5.462], [6.214, 5.723, 7.37], [9.174, 0.077, 10.74], [9.609, 8.056, 10.309], [9.539, 6.64, 11.08], [2.756, 3.814, 5.484], [6.211, 10.37, 6.088], [6.953, 2.518, 10.48], [10.495, 1.789, 7.723], [9.468, 9.701, 8.242], [2.093, 6.323, 6.078], [4.251, 1.66, 5.949], [3.803, 9.167, 9.006], [8.827, 0.039, 17.946], [5.825, 8.596, 10.53], [6.706, 8.83, 6.408], [8.045, 3.649, 6.104], [2.705, 9.342, 12.277], [3.77, 4.854, 12.177], [3.29, 5.213, 6.066], [6.423, 6.319, 13.918], [0.196, 2.16, 12.577], [4.749, 6.66, 9.26], [4.031, 3.279, 11.9], [5.698, 4.004, 9.037], [4.318, 9.601, 12.467], [8.224, 6.633, 12.056], [1.117, 7.121, 7.117], [6.921, 2.77, 12.052], [1.428, 1.684, 5.523], [7.371, 4.934, 5.276], [9.78, 4.975, 8.369], [1.472, 1.751, 11.716], [6.162, 5.963, 5.765], [6.855, 2.518, 6.127], [9.676, 9.382, 6.671], [8.59, 4.231, 7.544], [10.389, 1.69, 6.091], [5.154, 8.224, 9.11], [3.717, 4.89, 7.596], [0.492, 8.458, 6.426], [5.524, 9.963, 11.347], [9.495, 5.455, 9.951], [5.538, 2.384, 9.591], [7.712, 5.585, 13.225], [3.608, 9.078, 23.752], [3.604, 4.137, 18.497], [0.108, 2.642, 19.893], [1.938, 8.172, 17.684], [1.859, 2.677, 23.322], [1.86, 7.926, 23.32], [0.114, 4.119, 18.549], [7.111, 6.637, 23.689], [8.582, 2.987, 18.51], [3.608, 5.262, 22.222], [5.359, 7.925, 23.321], [8.625, 7.793, 17.464], [0.057, 7.951, 19.654], [0.406, 9.47, 15.485], [7.076, 5.499, 20.027], [0.112, 0.013, 22.221], [5.239, 5.658, 18.089], [1.831, 5.562, 18.039], [0.107, 3.828, 23.746], [5.358, 9.393, 21.933], [1.848, 1.522, 19.623], [5.238, 1.298, 19.587], [5.286, 6.877, 19.694], [9.118, 6.137, 16.186], [7.131, 4.359, 18.3], [3.484, 9.413, 16.189], [0.11, 6.638, 23.688], [3.61, 1.388, 23.695], [1.86, 4.142, 21.93], [7.056, 9.192, 17.544], [10.36, 8.236, 13.91], [8.861, 9.396, 21.928], [1.861, 1.415, 21.74], [8.862, 6.667, 21.734], [8.859, 2.675, 23.315], [0.11, 9.08, 23.746], [9.042, 1.277, 19.615], [7.106, 3.826, 23.742], [5.356, 1.414, 21.734], [7.11, 1.386, 23.685], [8.841, 7.077, 19.505], [1.765, 6.971, 19.53], [5.359, 6.664, 21.737], [0.172, 0.207, 20.129], [5.357, 2.676, 23.316], [8.858, 4.145, 21.927], [8.865, 1.417, 21.733], [0.108, 5.261, 22.22], [1.862, 6.664, 21.737], [7.109, 0.01, 22.22], [7.119, 0.607, 20.071], [3.609, 3.829, 23.748], [1.586, 4.556, 14.29], [7.108, 5.262, 22.22], [3.609, 0.011, 22.226], [0.25, 5.434, 20.098], [8.684, 7.615, 14.742], [3.596, 0.134, 20.073], [3.587, 5.496, 20.079], [3.623, 2.632, 19.864], [1.862, 9.39, 21.928], [8.86, 7.928, 23.317], [6.922, 8.09, 19.363], [3.609, 6.637, 23.692], [0.109, 1.387, 23.692], [5.357, 4.143, 21.926], [2.152, 0.336, 18.02], [7.11, 9.078, 23.745], [9.033, 5.514, 18.232], [1.855, 3.064, 18.168], [6.032, 8.027, 16.238], [7.266, 5.097, 16.438], [3.549, 4.43, 16.395], [0.566, 6.884, 15.408], [10.205, 3.285, 14.318], [6.873, 8.612, 14.258], [3.064, 6.704, 15.261], [0.036, 4.519, 16.403], [1.915, 5.238, 15.956], [9.446, 0.062, 16.178], [8.883, 5.118, 14.286], [5.608, 3.011, 18.427], [5.297, 10.286, 18.116], [3.683, 8.046, 19.397], [2.349, 6.141, 12.964], [7.495, 4.215, 12.434], [2.086, 8.379, 15.919], [5.409, 2.759, 12.675], [7.712, 10.051, 15.707], [9.746, 1.683, 15.711], [2.733, 2.472, 12.437], [5.24, 5.952, 15.855], [3.393, 9.6, 18.121], [2.039, 8.505, 13.528]]}, "structure_after_r2SCAN": {"cell_angstrom": [10.5, 10.5, 29.0], "elements": "O O O O O O O O O Si O O Si Si O Si Si Si O O O O O O O Si O O O O O Si O O O O O O O O O O Si Si Si O Si O O O Si O O O Si Si O O Si Si Si O Si O Si Si O O Si O Si Si O Hf O O Hf Hf Hf O O Hf Hf O O O O Hf O O O O Hf Hf Hf Hf Hf O O O O Hf Hf O O O Hf O Hf O O O Hf Hf O O Hf O O Hf O Hf O O O Hf Hf O O O O O O Hf O O O O O O O O O O O O Sm Sm O O Ti Ti O O O O Sm O Ti O O O O Sm Ti O", "tags": "0110111011010100010100100010011100100001110011011111110100010000010011112111221212211112112211111122211222221222112122222212122111112212221211111111111111111111111111", "positions_angstrom": [[2.528, 2.356, 7.79], [2.659, 8.172, 11.021], [1.14, 9.695, 9.555], [9.384, 2.866, 5.517], [1.283, 2.133, 10.108], [4.129, 2.886, 10.395], [9.255, 9.823, 13.16], [5.701, 1.542, 8.175], [5.118, 0.717, 10.417], [2.387, 8.667, 9.449], [9.777, 0.232, 5.787], [0.213, 6.736, 12.134], [1.121, 2.605, 8.564], [8.544, 0.34, 12.122], [4.651, 5.591, 5.248], [5.046, 5.304, 8.402], [5.757, 1.38, 6.563], [10.015, 9.583, 9.714], [10.267, 6.33, 7.603], [8.137, 1.85, 12.686], [6.161, 8.542, 7.905], [0.676, 4.146, 8.408], [6.982, 10.188, 12.149], [8.3, 8.687, 6.236], [2.06, 7.514, 8.388], [2.782, 2.344, 6.172], [2.134, 0.148, 11.784], [6.246, 7.569, 5.462], [6.214, 5.723, 7.37], [9.275, 0.168, 10.681], [9.645, 8.11, 10.252], [9.526, 6.691, 10.985], [2.756, 3.814, 5.484], [6.211, 10.37, 6.088], [6.928, 2.37, 10.449], [10.495, 1.789, 7.723], [9.468, 9.701, 8.242], [2.093, 6.323, 6.078], [4.251, 1.66, 5.949], [3.836, 9.166, 8.952], [8.855, -0.125, 17.768], [5.888, 8.631, 10.496], [6.706, 8.83, 6.408], [8.045, 3.649, 6.104], [2.852, 9.312, 12.236], [4.022, 4.812, 12.315], [3.29, 5.213, 6.066], [6.384, 6.344, 13.691], [0.237, 1.822, 12.502], [4.766, 6.656, 9.275], [4.094, 3.245, 11.957], [5.688, 3.995, 9.046], [4.477, 9.52, 12.475], [8.179, 6.718, 11.895], [1.117, 7.121, 7.117], [6.926, 2.764, 11.99], [1.428, 1.684, 5.523], [7.371, 4.934, 5.276], [9.78, 4.975, 8.369], [1.577, 1.689, 11.66], [6.162, 5.963, 5.765], [6.855, 2.518, 6.127], [9.676, 9.382, 6.671], [8.59, 4.231, 7.544], [10.389, 1.69, 6.091], [5.173, 8.22, 9.108], [3.717, 4.89, 7.596], [0.492, 8.458, 6.426], [5.583, 10.02, 11.273], [9.473, 5.46, 9.922], [5.493, 2.363, 9.58], [7.654, 5.619, 12.998], [3.638, 8.935, 23.494], [3.617, 3.995, 18.242], [0.127, 2.522, 19.661], [1.969, 8.071, 17.484], [1.89, 2.534, 23.064], [1.89, 7.783, 23.061], [0.11, 3.99, 18.311], [7.141, 6.494, 23.43], [8.605, 2.857, 18.272], [3.639, 5.119, 21.963], [5.39, 7.782, 23.062], [8.624, 7.677, 17.248], [0.085, 7.811, 19.406], [0.407, 9.383, 15.351], [7.097, 5.345, 19.782], [0.143, -0.131, 21.963], [5.265, 5.481, 17.856], [1.835, 5.445, 17.801], [0.137, 3.685, 23.487], [5.388, 9.249, 21.674], [1.865, 1.396, 19.368], [5.267, 1.172, 19.33], [5.318, 6.724, 19.445], [9.092, 6.071, 15.96], [7.151, 4.221, 18.042], [3.514, 9.301, 15.971], [0.14, 6.495, 23.43], [3.641, 1.245, 23.436], [1.89, 3.998, 21.672], [7.065, 9.094, 17.375], [10.318, 8.192, 13.768], [8.892, 9.253, 21.67], [1.892, 1.272, 21.482], [8.893, 6.524, 21.476], [8.89, 2.532, 23.057], [0.14, 8.936, 23.488], [9.07, 1.155, 19.376], [7.137, 3.683, 23.483], [5.386, 1.27, 21.476], [7.141, 1.243, 23.427], [8.869, 6.94, 19.276], [1.794, 6.837, 19.292], [5.39, 6.521, 21.478], [0.203, 0.083, 19.871], [5.388, 2.533, 23.057], [8.889, 4.002, 21.669], [8.895, 1.273, 21.474], [0.139, 5.118, 21.962], [1.892, 6.52, 21.478], [7.14, -0.133, 21.961], [7.142, 0.464, 19.813], [3.64, 3.686, 23.489], [1.527, 4.499, 14.065], [7.139, 5.118, 21.962], [3.64, -0.132, 21.967], [0.265, 5.304, 19.851], [8.645, 7.597, 14.563], [3.618, 0.0, 19.821], [3.61, 5.35, 19.826], [3.645, 2.498, 19.604], [1.892, 9.247, 21.67], [8.891, 7.785, 23.058], [6.939, 7.952, 19.166], [3.639, 6.494, 23.434], [0.14, 1.244, 23.433], [5.387, 4.0, 21.667], [2.177, 0.22, 17.768], [7.14, 8.934, 23.487], [9.04, 5.394, 17.992], [1.855, 2.941, 17.933], [6.018, 7.935, 16.105], [7.302, 4.951, 16.188], [3.488, 4.284, 16.147], [0.532, 6.81, 15.19], [10.105, 3.166, 14.123], [6.753, 8.653, 14.045], [3.017, 6.616, 15.066], [0.018, 4.43, 16.176], [1.866, 5.13, 15.738], [9.435, -0.052, 16.007], [8.822, 5.103, 14.023], [5.638, 2.862, 18.168], [5.311, 10.18, 17.88], [3.734, 7.902, 19.156], [2.399, 6.129, 12.791], [7.336, 4.298, 12.155], [2.087, 8.302, 15.714], [5.453, 2.596, 12.68], [7.665, 10.016, 15.572], [9.748, 1.591, 15.644], [2.708, 2.553, 12.442], [5.205, 5.823, 15.59], [3.415, 9.478, 17.904], [2.084, 8.527, 13.443]]}, "notes_on_the_results": {"known_limit": "Where our DFT code holds a lanthanide's 4f shell in the core, it uses pslibrary's PAW files with an added f projector. That projector was set by agreement with VASP, so a repeat in VASP isn't wholly independent. "}, "run_times": ["melt and quench of 2 cells with the learned potential PET-MAD, 64 runs (166 atoms): 2,433 to 7,972 s each on 4 vCPUs (AMD EPYC, Intel Xeon).", "r²SCAN relaxation in our DFT code, 128 runs (166 atoms): 126 to 1,040 s each on 16 vCPUs (AMD EPYC, Intel Xeon).", "HSE06 single point in our DFT code, 4 runs (166 atoms): 474 to 921 s each on 16 vCPUs (AMD EPYC)."]}